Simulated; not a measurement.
{"formula": "Cu2InAlTe4", "space_group": "I-42m", "property": "point defect", "of": {"defect": "N on Te's site"}, "method": {"name": "DD-RSH-CAM supercell at one k-point, with the atoms held where r²SCAN+rVV10 left them after a search in PBEsol, and corrected for its size", "program": "VASP 6.6.1, with our DFT code for the band gap and the permittivities, and pydefect 0.10.1 for the correction", "known_error": "Four deep acceptors' levels were 0.4 to 1.2 eV deeper than measured."}, "notes": ["Charges from +1 to −1 were calculated, in a supercell of 48 atoms whose images lie 11.4 Å apart. There, at one mean-value k-point, away from Γ, VASP relaxed eight defect structures with PBEsol, and then, with r²SCAN+rVV10, the best at each charge that the defect held. A relaxation stops, often at its first step in the second functional, once it is predicted to gain under 4 meV more in the first or 8 meV in the second, and that gain is counted. One that runs out of steps may have up to 50 meV left. The size correction (after Kumagai and Oba) uses a static permittivity of 11.5 to 12.0 by axis.", "Only the nearest neighbours are listed, so longer bonds may be left out.", "A shallow level's depth isn't the hybrid's own, since the model takes its mass and permittivity from the study in r²SCAN.", "The remaining notes are on the crystal's structure and ground state.", "r²SCAN+rVV10 puts Cu's and Ag's filled d levels too high, so such a compound's gap is typically 0.6 to 1.1 eV too narrow, and can close.", "With spin–orbit coupling a gap in r²SCAN+rVV10 is usually too narrow, so it needn't be nearer the real one than the gap without."], "caution": "Some of these results are doubtful; see the notes after them.", "structure": {"cell": {"a": 6.1, "c": 12.197}, "sites": [["Cu", "4d", 0, 0.5, 0.25], ["In", "2a", 0, 0, 0], ["Al", "2b", 0, 0, 0.5], ["Te", "8i", 0.2372, 0.2372, 0.3638]], "relaxed_in": "r²SCAN+rVV10", "starting_structure": "a calculated one from the Alexandria database"}, "values": {"host_band_gap_eV": 1.48, "stable_charges": [0, -1], "transition_levels": [{"charges": "0/-1", "above_valence_band_eV": 0.05, "below_conduction_band_eV": 1.43, "kind": "shallow acceptor"}]}, "ground_state": {"method": "r²SCAN+rVV10", "program": "our DFT code", "energy_above_hull_meV_per_atom": 3, "magnetic_order": "none"}, "notes_on_the_results": {"notes": ["VASP then ran DD-RSH-CAM on two of the defect's structures and on the perfect cell, with the atoms held. Those are the states that were stable in r²SCAN or might become so, and the hybrid hasn't tested any other charge. The valence-band top is the perfect cell's highest level, moved by r²SCAN's step from its k-point to the true top, and the gap of 1.5 eV is DD-RSH-CAM's by our DFT code. These values leave out spin–orbit coupling, which narrows the ground state's gap by 0.16 eV. DD-RSH-CAM's share of exact exchange falls from 100% at short range to 10% at long range, which is the inverse of the crystal's electronic permittivity, and is half way between at 0.4 Å. In our tests DD-RSH-CAM gives Cu₂O its measured gap, but makes those of CuCl, CuBr and CuI 0.5 to 0.8 eV too wide.", "As the Fermi level rises through the gap, the defect's charge goes from 0 to −1. (0/−1) is shallow: no deeper state of its hole was found, and a hydrogen-like model with a calculated band mass of 0.48 free-electron masses binds it by roughly 0.046 eV. No positive state was found to be stable in the gap.", "Counting from the valence-band top, the study from r²SCAN+rVV10's energies, in HSE06's gap of 1.2 eV, has (0/−1) shallow, about 0.046 eV from the valence-band top by a hydrogen-like model.", "At a charge of −1, it has 1 Al at 1.84 Å, 2 Cu at 1.96 Å and 1 In at 2.18 Å, where Te had 2 Cu at 2.57 Å, 1 Al at 2.64 Å and 1 In at 2.81 Å, and lies 0.3 Å off the site, and 2 Cu atoms have moved 0.8 Å towards the defect's site.", "In DD-RSH-CAM some of the charge is in a band at a charge of 0, so that state is left out.", "At a charge of −1, DD-RSH-CAM leaves a force of 0.9 eV/Å, net of any in the perfect cell, on an atom, so that state might gain up to some tenths of an eV by relaxing.", "These further numbers aren't settled. A state at a charge of 0 isn't counted, since some of the charge is in a band. If it is counted, then by DD-RSH-CAM's own states, at 0 and −1, (0/−1) lies 0.16 eV above the valence-band top. The energy of so spread a hole depends on the cell. At its one k-point, the perfect crystal's highest filled level lies 0.12 eV below the valence-band top, and the hole gains up to 0.17 eV by exchange with itself."]}, "run_times": {"this_property": ["Our DFT code, r²SCAN DFPT permittivity and Born charges with their ground state (8 atoms, 200 k-points, further k-points of its own for the field's response): 61 s on 16 vCPUs (AMD EPYC).", "Our DFT code, RPA@r²SCAN dielectric matrix at one q-point with its ground state (8 atoms, 4 k-points, 947 empty bands, 150 eV screening cutoff): 28 s on 16 vCPUs (AMD EPYC).", "Our DFT code, DD-RSH-CAM single point (8 atoms, 75 k-points): 55 s on 16 vCPUs (AMD EPYC).", "Our DFT code, DD-RSH-CAM's screened stand-in single point with band energies (8 atoms, 75 k-points, bands at 2 k-points): 86 s on 16 vCPUs (AMD EPYC).", "Our DFT code, r²SCAN single point, 2 runs (8 atoms): 9 s (75 k-points) and 13 s (200 k-points) on 4 vCPUs (AMD EPYC).", "Our DFT code, r²SCAN single point with band energies, 3 runs (8 atoms): from 9 s (5×5×5 k-mesh, bands at 7 k-points) to 28 s (5×5×5 k-mesh, bands at 70 k-points) on 4 vCPUs, summing to 46 s.", "Our DFT code, HSE06 single point with band energies (8 atoms, 75 k-points, bands at 2 k-points): 67 s on 16 vCPUs (AMD EPYC).", "Our DFT code, r²SCAN DFPT Γ-point phonons, permittivity and Born charges with their ground state (8 atoms, 200 k-points, further k-points of its own for the field's response): 75 s on 16 vCPUs (AMD EPYC).", "pydefect, finite-size charge corrections, 8 runs: 2 to 3 s each on 4 vCPUs (AMD EPYC), summing to 19 s.", "Its runs, timed or not, include those on the perfect crystal, and the semilocal search for the defect's structures."]}}